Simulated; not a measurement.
{"formula": "BaTi(AsO4)2", "space_group": "C2/m", "property": "electronic permittivity and Born charges", "method": {"name": "HSE06 perturbation theory, with the ions held, on the structure from r²SCAN", "program": "dft", "known_error": "In our tests of HSE06 on 19 crystals without moments, the electronic permittivity was typically 2% from the measured one, and at worst 35% too low."}, "notes": ["The indices and the reflectance, at normal incidence, hold well below the gap and above the vibrations, and the polarisability is by Clausius and Mossotti's relation. A single permittivity is a mean over directions, and the single index and the reflectance follow from the mean electronic permittivity. The principal indices are listed lowest first, and the birefringence is their spread.", "Tensors have x along a and y in the plane of a and b, and a Born tensor is that of the atom at its site's listed position, with a row for each direction of the field. An element's sites are numbered in the structure's order.", "The structure's stability wasn't tested in HSE06.", "The remaining notes are on the crystal's structure and ground state.", "In a wide-gap oxide of Ti, V, Nb, Ta, Mo or W, the gap in r²SCAN is typically 0 to 15% below the measured edge of absorption, by our tests."], "structure": {"cell": {"a": 8.374, "b": 5.444, "c": 7.82, "beta": 94.44}, "sites": [["Ba", "2a", 0, 0, 0], ["Ti", "2c", 0, 0, 0.5], ["As", "4i", 0.3702, 0, 0.7053], ["O", "4i", 0.226, 0, 0.5433], ["O", "4i", 0.3118, 0, 0.9032], ["O", "8j", 0.0134, 0.2477, 0.3175]], "relaxed_in": "r²SCAN", "starting_structure": "a calculated one from the Materials Project"}, "values": {"electronic_permittivity": 3.3, "refractive_index": 1.82, "principal_refractive_indices": [1.782, 1.829, 1.836], "birefringence": 0.053, "reflectance_below_the_gap": 0.084, "electronic_polarisability_Å3_per_formula_unit": 18.4, "electronic_permittivity_tensor": [[3.37, 0, 0.02], [0, 3.35, 0], [0.02, 0, 3.18]], "born_charges_e": [{"site": "Ba", "mean": 2.76, "tensor": [[2.51, 0, 0.06], [0, 2.43, 0], [-0.39, 0, 3.35]]}, {"site": "Ti", "mean": 5.71, "tensor": [[6.5, 0, -1.46], [0, 5.96, 0], [1.12, 0, 4.67]]}, {"site": "As", "mean": 4.03, "tensor": [[4.17, 0, 0.76], [0, 4.46, 0], [-0.33, 0, 3.46]]}, {"site": "O1", "mean": -2.19, "tensor": [[-3.93, 0, -1.15], [0, -1.17, 0], [-1.04, 0, -1.47]]}, {"site": "O2", "mean": -1.7, "tensor": [[-1.68, 0, 0.17], [0, -1.43, 0], [0.45, 0, -2.0]]}, {"site": "O3", "mean": -2.19, "tensor": [[-1.53, -0.93, 0.46], [-0.84, -3.03, 0.97], [0.28, 0.65, -2.0]]}]}, "ground_state": {"method": "r²SCAN", "program": "dft", "energy_above_hull_meV_per_atom": 0, "magnetic_order": "none"}, "run_times": {"this_property": ["HSE06 single point (12 atoms, 18 k-points): 7 s on 16 vCPUs (Intel Xeon).", "HSE06 DFPT permittivity and Born charges with their ground state (12 atoms, 18 k-points, further k-points of its own for the field's response): 62 s on 16 vCPUs (Intel Xeon).", "Together these used 18 vCPU-minutes."]}}